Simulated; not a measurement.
{"formula": "Mg6AgSn", "space_group": "P-6m2", "property": "optical response and colour of a metal", "method": {"name": "r²SCAN", "program": "dft", "known_error": "In our tests on 21 metals, its reflectance near 633 nm missed the measured one by 4 percentage points in the median, but by 19 to 28 in copper, TiN and AuAl₂, and in an earlier test by 38 in VN."}, "notes": ["The spectrum is that of independent particles, without local fields or spin–orbit coupling. The free electrons' damping isn't calculated, but taken as 0.1 eV. The transitions between bands are smeared by 0.1 eV, and their lifetimes, which would smooth peaks and dips, are left out.", "A reflectance is a flat surface's at normal incidence, and the colour is that of its mirror reflection in daylight. They and ε are means over polarisations. The film is free-standing and has that mean ε, and the sunlight is AM1.5G. The sphere is far smaller than the wavelength, and a value for a range is a mean over photon energy. The dip is the lowest clear local minimum from 390 to 750 nm, and its place is only rough.", "The lowest plasmon is taken as the first energy at which ε₁ rises through zero with an ε₂ under 2, or under 5 if that zero is sharp. The strongest peak of energy loss can lie far higher. Over 8 eV ε₁ often grazes zero, so the plasmon can be many eV wide, and another zero could have counted. Its energy hasn't been tested against measurement."], "values": {"unscreened_plasma_energy_of_free_electrons_eV": 5.05, "least_unscreened_plasma_energy_over_polarisations_eV": 4.87, "polarisation_of_plasmon_and_onset": "none, as they are those of the mean ε", "lowest_plasmon_eV": 11.55, "interband_onset_eV": null, "reflectance_percent": {"450 nm": 79, "550 nm": 81, "633 nm": 79, "650 nm": 78}, "permittivity_at_633_nm": {"ε1": -27, "ε2": 28}, "dip_in_reflectance": {"wavelength_nm": 700, "reflectance_percent": 75}, "interband_ε2": {"0.5 eV": 150, "0.75 eV": 95, "1 eV": 56, "1.25 eV": 46, "1.5 eV": 39, "2 eV": 26, "3 eV": 8.1, "5 eV": 1.4}, "plasmonic_quality_−ε1/ε2_at_633_nm": 0.95, "colour_CIELAB": {"L*": 92, "a*": -2, "b*": 1, "C*": 2}, "sunlight_absorbed_by_an_opaque_piece_percent": 21, "daylight_through_a_10_nm_film_percent": 15, "width_of_hyperbolic_range_eV": 0.0, "absorption_of_a_small_sphere_in_water_um2_per_um3": {"400 to 700 nm": 8.4, "700 to 1350 nm": 2.5}, "mean_interband_ε2_from_800_to_2500_nm": 70}, "structure": {"cell": {"a": 6.21, "c": 5.038}, "sites": [["Mg", "3j", 0.5012, 0.4988, 0], ["Mg", "3k", 0.8377, 0.1623, 0.5], ["Ag", "1a", 0, 0, 0], ["Sn", "1d", "1/3", "2/3", 0.5]], "relaxed_in": "r²SCAN", "starting_structure": "a calculated one from the Alexandria database"}, "ground_state": {"method": "r²SCAN", "program": "dft", "energy_above_hull_meV_per_atom": 70, "magnetic_order": "none"}, "notes_on_the_results": {"notes": ["The free electrons' plasma energy is 5.05 eV (5.1 across c and 4.9 along c). With the transitions between bands, the lowest plasmon lies at 11.55 eV, where the mean ε₁ rises through zero and ε₂, with the free electrons' part, is 0.32.", "The mean ε₂ of the transitions between bands is already over 1 at 0.3 eV, the lowest energy that is looked at, so no onset is given. A clear window, in which it stays under 1 just above the plasmon, is looked for only where the plasmon lies under 5 eV.", "At 633 nm, depending on the polarisation, it reflects 77% across c and 82% along c, a contrast of 5 points.", "The absorption of a small sphere of it in water has no strong, clear peak between 0.5 and 5 eV, but rises to 238 μm² per μm³ by 5 eV. The sphere's plasmon needs ε₁ near −3.5 and a small ε₂."]}, "run_times": {"this_property": ["r²SCAN single point with independent-particle optics (8 atoms, 441 k-points, 97 bands, k·p interpolation between the k-points): 43 s on 4 vCPUs (Intel Xeon)."]}}